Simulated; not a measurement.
{"formula": "LaScMgPt2", "space_group": "I-4m2", "property": "relaxed structure and formation energy", "method": {"name": "r²SCAN", "program": "our DFT code", "known_error": "On alloys and other crystals with few anions or none in our tests, it missed measured formation enthalpies by 0.05 eV per atom and volumes by 1.5% on average. Its competing phases and elements may have used any of our builds. Put on one zero, their energies agreed within 0.13 meV per atom in nine of ten, but about one magnetic run in fifty ended in another state."}, "notes": ["A learned potential took the relaxation's first steps, and DFT finished it. No distortion of lower symmetry was looked for, except any that an order of spins or orbitals brings, so the crystal may be unstable against one.", "The values with spin–orbit coupling rest on a further run, with no atom moved. All the others leave it out. In our tests on six compounds, our DFT code and VASP differed by 0.01 eV per atom on average in the coupling's effect on the formation energy.", "The hull is built from a list of measured and predicted phases of these elements, in the same method. Most of those were relaxed by a learned potential and then loosely by DFT, which in a few left the potential's cell as it was.", "In our tests the cohesive energies of 22 transition metals missed by 0.4 eV per atom on average, and a compound carries its elements' errors in proportion.", "The states at the Fermi level are averaged over about 0.1 eV.", "Our list of phases has no other structure of this formula, so none was compared."], "structure": {"cell": {"a": 4.217, "c": 12.327}, "sites": [["La", "2a", 0, 0, 0], ["Sc", "2c", 0, 0.5, 0.25], ["Mg", "2d", 0, 0.5, 0.75], ["Pt", "4e", 0, 0, 0.3881]], "relaxed_in": "r²SCAN", "before_relaxation": {"source": "a calculated one from the Alexandria database", "space_group": "I-4m2", "cell": {"a": 4.222, "c": 12.421}, "sites": [["La", "2a", 0, 0, 0], ["Sc", "2c", 0, 0.5, 0.25], ["Mg", "2d", 0, 0.5, 0.75], ["Pt", "4e", 0, 0, 0.3888]]}}, "values": {"formation_energy_eV_per_atom": -1.052, "energy_above_hull_meV_per_atom": 52, "cohesive_energy_eV_per_atom": 5.26, "band_gap_eV": 0.0, "states_at_fermi_level_per_eV_per_atom": 0.73, "unenhanced_sommerfeld_coefficient_mJ_per_K2_per_mol_of_atoms": 1.73, "density_g_per_cm3": 9.06, "volume_Å3_per_atom": 21.92, "magnetic_order": "none", "formation_energy_with_spin_orbit_eV_per_atom": -1.038, "band_gap_with_spin_orbit_eV": 0.0, "states_at_fermi_level_with_spin_orbit_per_eV_per_atom": 0.68, "dimensions_of_bonding": 3, "is_polar": false, "nearest_neighbours_Å": {"Mg–Pt": 2.71, "Sc–Pt": 2.71, "La–Pt": 3.29}, "neighbours": {"La": "8 Pt at 3.29 Å, 4 Sc at 3.73 Å and 4 Mg at 3.73 Å", "Sc": "4 Pt at 2.71 Å, 4 Mg at 2.98 Å and 4 La at 3.73 Å", "Mg": "4 Pt at 2.71 Å, 4 Sc at 2.98 Å and 4 La at 3.73 Å", "Pt": "2 Sc at 2.71 Å, 2 Mg at 2.71 Å, 1 Pt at 2.76 Å and 4 La at 3.29 Å"}, "lowest_mixture_of_other_formulas": [{"formula": "LaMgPt", "space_group": "P-62m", "share_of_atoms": 0.6, "formation_energy_eV_per_atom": -0.959, "structure_is_by_analogy": true}, {"formula": "ScPt", "space_group": "Cmcm", "share_of_atoms": 0.4, "formation_energy_eV_per_atom": -1.32, "structure_is_from": "OQMD"}], "energy_above_that_mixture_meV_per_atom": 52}, "notes_on_the_results": {"notes": ["The formation energy is relative to double hcp La, hcp Sc (ferromagnetic in r²SCAN, unlike the real metal; the moments lower that metal by about 40 meV per Sc atom), hcp Mg and fcc Pt.", "The ScPt in the mixture lies 15 meV per atom below a measured form, which is in space group Pm-3m (COD 1523662).", "No lower state came from starting with parallel or opposed spins."]}, "run_times": {"relaxation_and_ground_state": ["The learned potential PET-MAD, first guess at the structure, which DFT may not use (5 atoms): 9 s on 4 vCPUs (AMD EPYC).", "Our DFT code, r²SCAN single point, 8 runs: from 8 s (5 atoms, 288 k-points, light settings) to 60 s (10 atoms, 144 k-points, spin-polarised, light settings) on 4 vCPUs (Intel Xeon), summing to 2.7 min.", "Our DFT code, r²SCAN single point (10 atoms, 144 k-points, spin-polarised, light settings): 16 s on 16 vCPUs (Intel Xeon).", "Our DFT code, r²SCAN relaxation (5 atoms, 400 k-points, 5 steps): 27 s on 4 vCPUs (Intel Xeon).", "Our DFT code, r²SCAN single point with band energies (5 atoms, 400 k-points, bands at 184 k-points): 24 s on 4 vCPUs (Intel Xeon).", "Our DFT code, r²SCAN single point with density of states (5 atoms, 243 k-points, 1,944-point k-mesh for the density of states): 18 s on 4 vCPUs (Intel Xeon).", "Our DFT code, r²SCAN+SOC single point with density of states (5 atoms, 243 k-points, 1,944-point k-mesh for the density of states): 18 s on 16 vCPUs (Intel Xeon).", "Together these used 25 vCPU-minutes."]}}